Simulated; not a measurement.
{"formula": "Ba2GeSi", "space_group": "Amm2", "property": "orbital make-up of the electronic states", "method": {"name": "r²SCAN, with Löwdin's projections of the states", "program": "our DFT code", "known_error": "In our tests on 61 crystals, our DFT code and VASP agreed within 0.05 eV on a centre and 1 point on a share nine times in ten, but another choice of orbitals often changes a share by 10 to 60% of itself, and typically moves a centre by 0.1 eV, or by 0.3 for an early metal's d and 0.7 for a metal's p."}, "notes": ["Our DFT code projects the states on free atoms' orbitals, made orthogonal by Löwdin's method, and our own script averages over energy, so counts and shares are approximate.", "A shell's centre is the mean energy of the middle 80% of its filled states, over all its element's atoms, and its marks are the means around their 10% and 90% points. Its count includes its share of the bonds, so a formally empty shell has one too.", "Energies are from the Fermi level, and states are counted down to −17 eV. A shell may have gaps between its marks, so its centre is a mean and needn't be a level. Weight in a distant band can pull a mark far out, and the centre too.", "Densities of states are of both spins, and are converged to about 5%, except beside narrow peaks and in dips. Those at the Fermi level are averaged over about 0.1 eV, so beside a steep edge they take in its tail.", "The rest of the states lies in shells that aren't named, such as most elements' outer s, or in no orbital, as between the atoms. Most metals' empty p shells aren't projected on, so their neighbours' counts and shares take in part of that weight.", "The empty d shell of Ba is projected on for the shares, and not for the counts.", "The d shell of Ba is wide enough to take in part of the neighbours' states, so its weight at the Fermi level can be too high.", "These states are calculated without spin–orbit coupling, which would split Ba 5p."], "structure": {"cell": {"a": 4.228, "b": 5.076, "c": 12.057}, "sites": [["Ba", "2a", 0, 0, 0], ["Ba", "2b", 0.5, 0, 0.2759], ["Ge", "2a", 0, 0, 0.699], ["Si", "2b", 0.5, 0, 0.5773]], "relaxed_in": "r²SCAN", "starting_structure": "a calculated one from the Open Quantum Materials Database"}, "values": {"filled_shells": {"Ba 5p": {"electrons_per_atom": 6.0, "centre_eV": -14.19, "lower_mark_eV": -14.6, "upper_mark_eV": -13.8}, "Ge 4s": {"electrons_per_atom": 1.6, "centre_eV": -8.33, "lower_mark_eV": -10.0, "upper_mark_eV": -4.9}, "Ge 4p": {"electrons_per_atom": 3.6, "centre_eV": -2.33, "lower_mark_eV": -6.7, "upper_mark_eV": -0.9}, "Si 3p": {"electrons_per_atom": 3.5, "centre_eV": -2.2, "lower_mark_eV": -6.6, "upper_mark_eV": -0.8}}, "states_at_the_fermi_level_per_eV_per_atom": 0.24, "mean_states_per_eV_per_atom_in_ranges_from_the_fermi_level": {"−1.5 to 0 eV": 0.54, "−0.3 to 0 eV": 0.15, "0 to 0.3 eV": 0.39, "0 to 1.5 eV": 0.7}, "shares_at_the_fermi_level_percent": {"Ba 5d": 64, "Ge 4p": 10, "Si 3p": 10, "Ge 4s": 2, "the rest": 14}, "states_at_the_fermi_level_per_eV_per_atom_of_its_element": {"Ba 5d": 0.3, "Ge 4s": 0.017, "Ge 4p": 0.098, "Si 3p": 0.097}}, "ground_state": {"method": "r²SCAN", "program": "our DFT code", "energy_above_hull_meV_per_atom": 7, "magnetic_order": "none"}, "notes_on_the_results": {"notes": ["Within 1.5 eV of the Fermi level the density of states, per eV and atom and averaged over about 0.1 eV, is highest (1.16) at −1.35 eV. It stays above half of that from −1.63 to −0.93 eV, which reaches beyond those 1.5 eV. Within 1.5 eV of the Fermi level it is lowest (0.14) at −0.15 eV."]}, "run_times": {"this_property": ["Our DFT code, r²SCAN single point with density of states, 2 runs (4 atoms, 576 k-points, 3,136-point k-mesh for the density of states): 23 to 24 s each on 16 vCPUs (AMD EPYC).", "Of these, the runs added for the analysis of the shells (methods run: r²SCAN) used 6.4 vCPU-minutes.", "Of these, the runs added for the analysis of the Fermi level (methods run: r²SCAN) used 6.1 vCPU-minutes.", "A calculation may also rest on runs that weren't added for it."]}}